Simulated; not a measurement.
{"formula": "Sc4AgZnAl2", "space_group": "R-3m", "property": "relaxed structure and formation energy", "method": {"name": "r²SCAN", "program": "dft", "known_error": "On alloys and other crystals with few anions or none in our tests, it missed measured formation enthalpies by 0.05 eV per atom and volumes by 1.5% on average. Its competing phases and elements may have used any of our builds. Put on one zero, their energies agreed within 0.13 meV per atom in nine of ten, but about one magnetic run in fifty ended in another state."}, "notes": ["A learned potential took the relaxation's first steps, and DFT finished it. No distortion of lower symmetry was looked for, except any that an order of spins or orbitals brings, so the crystal may be unstable against one.", "The hull is built from a list of measured and predicted phases of these elements, in the same method. Most of those were relaxed by a learned potential and then loosely by DFT, which in a few left the potential's cell as it was.", "In our tests the cohesive energies of 22 transition metals missed by 0.4 eV per atom on average, and a compound carries its elements' errors in proportion.", "The states at the Fermi level are averaged over about 0.1 eV.", "A label such as Sc1 counts that element's sites, in the structure's order.", "The formation energy is relative to hcp Sc (ferromagnetic in r²SCAN, unlike the real metal; the moments lower that metal by about 40 meV per Sc atom), fcc Ag, hcp Zn and fcc Al.", "Our list of phases has no other structure of this formula, so none was compared."], "values": {"formation_energy_eV_per_atom": -0.405, "energy_above_hull_meV_per_atom": 7, "cohesive_energy_eV_per_atom": 3.86, "band_gap_eV": 0.0, "states_at_fermi_level_per_eV_per_atom": 0.66, "unenhanced_sommerfeld_coefficient_mJ_per_K2_per_mol_of_atoms": 1.56, "density_g_per_cm3": 4.34, "volume_Å3_per_atom": 19.46, "magnetic_order": "none", "dimensions_of_bonding": 3, "is_polar": false, "nearest_neighbours_Å": {"Sc–Zn": 2.9, "Sc–Al": 2.92, "Sc–Ag": 2.95}, "neighbours": {"Sc1": "4 Al (1 at 2.92 and 3 at 2.95 Å), 3 Zn at 2.92 Å, 1 Ag at 2.97 Å and 6 Sc (3 at 3.35 and 3 at 3.39 Å)", "Sc2": "1 Zn at 2.90 Å, 4 Al (3 at 2.92 and 1 at 2.96 Å), 3 Ag at 2.95 Å and 6 Sc (3 at 3.39 and 3 at 3.43 Å)", "Ag": "8 Sc (6 at 2.95 and 2 at 2.97 Å) and 6 Al at 3.38 Å", "Zn": "8 Sc (2 at 2.90 and 6 at 2.92 Å) [cube]", "Al": "8 Sc (4 at 2.92, 3 at 2.95 and 1 at 2.96 Å), 3 Ag at 3.38 Å and 3 Zn at 3.40 Å"}, "lowest_mixture_of_other_formulas": [{"formula": "Sc3ZnAl2", "space_group": "P4/mmm", "share_of_atoms": 0.525, "formation_energy_eV_per_atom": -0.458, "structure_is_from": "Alexandria"}, {"formula": "Sc3Ag2Al", "space_group": "Cmmm", "share_of_atoms": 0.375, "formation_energy_eV_per_atom": -0.342, "structure_is_by_analogy": true}, {"formula": "Sc4Zn3Al", "space_group": "R-3m", "share_of_atoms": 0.1, "formation_energy_eV_per_atom": -0.428, "structure_is_from": "Alexandria"}], "energy_above_that_mixture_meV_per_atom": 7}, "structure": {"cell": {"a": 4.792, "c": 23.482}, "sites": [["Sc", "6c", 0, 0, 0.1264], ["Sc", "6c", 0, 0, 0.3765], ["Ag", "3a", 0, 0, 0], ["Zn", "3b", 0, 0, 0.5], ["Al", "6c", 0, 0, 0.2506]], "relaxed_in": "r²SCAN", "before_relaxation": {"source": "a calculated one from the Alexandria database", "space_group": "R-3m", "cell": {"a": 4.808, "c": 23.569}, "sites": [["Sc", "6c", 0, 0, 0.1265], ["Sc", "6c", 0, 0, 0.3766], ["Ag", "3a", 0, 0, 0], ["Zn", "3b", 0, 0, 0.5], ["Al", "6c", 0, 0, 0.2506]]}}, "notes_on_the_results": {"notes": ["No lower state came from starting with parallel or opposed spins."]}, "run_times": {"relaxation_and_ground_state": ["The learned potential PET-MAD, first guess at the structure, which DFT may not use (8 atoms): 14 s on 4 vCPUs (AMD EPYC).", "r²SCAN single point, 11 runs: from 8 s (8 atoms, 242 k-points, light settings) to 27 s (16 atoms, 121 k-points, spin-polarised, light settings) on 4 vCPUs (AMD EPYC), summing to 2.8 min.", "r²SCAN relaxation (8 atoms, 256 k-points, 4 steps): 17 s on 4 vCPUs (AMD EPYC).", "r²SCAN single point with band energies (8 atoms, 256 k-points, bands at 154 k-points): 17 s on 4 vCPUs (AMD EPYC).", "Together these used 14 vCPU-minutes."]}}